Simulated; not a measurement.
{"formula": "Pd12AlSb3", "space_group": "P4/mmm", "property": "plasma frequency and Fermi velocity", "method": {"name": "r²SCAN", "program": "The DFT code and BoltzTraP2 26.3.1", "known_error": "In our tests on 28 metals, its plasma frequencies missed the measured ones by 13% in the median and were mostly too high, most of all in the magnets Fe and FeSn, at 1.7 and 2.6 times the measured."}, "notes": ["BoltzTraP2 interpolated the bands from 1309 irreducible k-points. The sums over the Fermi surface are at 300 K, without spin–orbit coupling. The plasma frequency is Drude's, unscreened. All electrons are taken to have one mean free path λ, which isn't calculated. Correlations that make electrons heavier are left out."], "values": {"plasma_frequency_eV": 3.19, "rms_fermi_velocity_1e5_m_per_s": 3.57, "resistivity_times_mean_free_path_1e-16_ohm_m2": 19.1, "lowest_plasma_frequency_eV": 2.54, "highest_plasma_frequency_eV": 3.47, "resistivity_times_mean_free_path_along_best_axis_1e-16_ohm_m2": 16.1, "resistivity_times_mean_free_path_along_worst_axis_1e-16_ohm_m2": 30.3}, "structure": {"cell": {"a": 3.991, "c": 15.876}, "sites": [["Pd", "1a", 0, 0, 0], ["Pd", "1b", 0, 0, 0.5], ["Pd", "2g", 0, 0, 0.2475], ["Pd", "4i", 0, 0.5, 0.118], ["Pd", "4i", 0, 0.5, 0.373], ["Al", "1c", 0.5, 0.5, 0], ["Sb", "1d", 0.5, 0.5, 0.5], ["Sb", "2h", 0.5, 0.5, 0.2416]], "relaxed_in": "r²SCAN", "starting_structure": "a calculated one from the Alexandria database"}, "ground_state": {"method": "r²SCAN", "program": "dft", "energy_above_hull_meV_per_atom": 48, "magnetic_order": "none"}, "notes_on_the_results": {"notes": ["The plasma frequency is 3.47 eV in the ab plane and 2.54 along c, with a root mean square of 3.19. On their own k-mesh, these sums have 0.48 states per eV and atom at the Fermi level.", "The resistivity times λ is 16.1 × 10⁻¹⁶ Ω m² in the ab plane and 30.3 along c, with a harmonic mean of 19.1."]}, "run_times": {"this_property": ["r²SCAN single point with band energies, 10 runs (16 atoms, 196 k-points): from 8 s (bands at 40 k-points) to 76 s (bands at 320 k-points) on 16 vCPUs, summing to 5.5 min.", "BoltzTraP2, band interpolation and Boltzmann transport, 5 runs (16 atoms): from 3 s (9 bands, 40 irreducible k-points) to 14 s (10 bands, 1,309 irreducible k-points) on 4 vCPUs (Intel Xeon), summing to 30 s.", "Together these used 90 vCPU-minutes."]}}